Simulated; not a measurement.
{"formula": "Ge4SeS3", "space_group": "P-1", "property": "point defect", "of": {"defect": "S on Ge's site", "site": ["Ge", "2i", 0.2426, 0.8628, 0.3712]}, "method": {"name": "r²SCAN+rVV10 supercell at one k-point, searched from several starting structures in PBEsol, corrected for its size, and set against HSE06's band edges, with the energies of the states that are stable or nearly so from a larger supercell of 144 atoms", "program": "VASP 6.6.1, with our DFT code for the band edges and the permittivity, and pydefect 0.10.1 for the correction", "known_error": "This sort of defect wasn't checked systematically, but donors' levels deeper than 0.1 eV were 0.4 eV from measured ones on average, and anion vacancies' 0.6 eV; formation energies were 0.5 eV off for Schottky and Frenkel pairs, nearly all in halides, and a like calculation of neutral oxygen vacancies was 0.8 eV off; those tests had no larger supercell."}, "notes": ["The remaining notes are on the crystal's structure and ground state.", "The gap in r²SCAN+rVV10 is typically 20 to 30% too narrow, by our tests."], "structure": {"cell": {"a": 5.772, "b": 5.772, "c": 11.264, "alpha": 101.97, "beta": 101.65, "gamma": 101.43}, "sites": [["Ge", "2i", 0.114, 0.2517, 0.117], ["Ge", "2i", 0.2436, 0.624, 0.6295], ["Ge", "2i", 0.2426, 0.8628, 0.3712], ["Ge", "2i", 0.3783, 0.2492, 0.8776], ["Se", "2i", 0.2989, 0.2984, 0.3498], ["S", "2i", 0.194, 0.2135, 0.6569], ["S", "2i", 0.2077, 0.6945, 0.1495], ["S", "2i", 0.2967, 0.8087, 0.8512]], "relaxed_in": "r²SCAN+rVV10", "starting_structure": "an ordered model of a disordered alloy, made by putting other elements into a structure from the Materials Project or the Crystallography Open Database and relaxing it with the learned potential PET-OMat"}, "values": {"host_band_gap_eV": 1.63, "stable_charges": [0, -2], "transition_levels": [{"charges": "0/-2", "above_valence_band_eV": 0.64, "below_conduction_band_eV": 0.99}], "formation_energy_with_fermi_level_at_valence_band_top_eV": {"+2": 2.38, "+1": 2.38, "0": 2.13, "-1": 3.03, "-2": 3.42}, "formation_energy_with_fermi_level_in_mid_gap_eV": 1.79, "growth_for_these_energies": {"favours_the_defect": "most", "chemical_potentials_from_elements_at_0_K_eV": {"S": -0.6, "Ge": 0.0}, "in_equilibrium_with": ["the phases into which the crystal would decompose, in its place", "solid GeS₂ from the Materials Project", "solid GeSe from Alexandria"]}, "capture_of_a_carrier": {"charge_before": -1, "captures": "hole", "zero_phonon_line_eV": 0.89, "relaxation_energy_eV": 0.59, "mean_phonon_energy_meV": 14, "huang_rhys_factor": 41.5, "classical_barrier_to_nonradiative_capture_eV": 0.04, "emission_peak_if_radiative_eV": null, "emission_width_at_300_K_eV": null}}, "ground_state": {"method": "r²SCAN+rVV10", "program": "our DFT code", "energy_above_hull_meV_per_atom": 27, "magnetic_order": "none"}, "notes_on_the_results": {"notes": ["Charges from +2 to −2 were calculated, in a supercell of 64 atoms whose images lie 11.5 Å apart. There, at one mean-value k-point, away from Γ, VASP relaxed 49 defect structures with PBEsol, and then, with r²SCAN+rVV10, the best at each charge that the defect held. A relaxation stops, often at its first step in the second functional, once it is predicted to gain under 4 meV more in the first or 8 meV in the second, and that gain is counted. One that runs out of steps may have up to 50 meV left. The size correction (after Kumagai and Oba) uses a static permittivity of 17 to 21 by axis. Each of three sites of Ge had its own search through the charges. The numbers here are for the site Ge3, on which the defect costs least in r²SCAN+rVV10, to within 0.05 eV, at a charge of 0. Of the four sites that Ge has, only three were calculated.", "Aligned by the mean electrostatic potential, HSE06's valence-band top lies 0.18 eV below r²SCAN+rVV10's, and its conduction-band bottom 0.22 eV above r²SCAN+rVV10's, whose gap is 1.24 eV with the supercell's settings. Unless it is said below, a deep level stays put while those edges move, so its depth changes by that edge's shift.", "With r²SCAN+rVV10, VASP also relaxed the states that are stable or nearly so in a larger supercell, of 144 atoms whose images lie 15.3 Å apart, and corrected them likewise. That changed their energies by −0.02 eV at +2, −0.04 eV at +1, −0.08 eV at 0, −0.10 eV at −1 and −0.13 eV at −2. The results include those changes, while the structures, the relaxation that follows a capture and any other state's energy are the first cell's. Counting from the valence-band top, the first cell alone gave (0/−2) at 0.67 eV. A still larger cell might move the formation energy by up to as much again, either way.", "The level (0/−2) takes more than one electron at once (negative U), and there the charge −1 lies 0.25 eV higher. No positive state was found to be stable in the gap (though the crossing (+2/0) lies only 0.12 eV inside the valence band).", "At a charge of 0, it has 1 S at 2.06 Å and 1 Se at 2.24 Å, where Ge had 2 S at 2.42 Å and 1 Se at 2.54 Å, and lies 0.6 Å off the site. At a charge of −2, it has 1 S at 2.02 Å and 1 Ge at 2.34 Å, where Ge had 2 S at 2.42 Å and 1 Se at 2.54 Å, and lies 1.6 Å off the site, and one S atom has moved 0.8 Å away from the defect's site.", "At a charge of +2 it or the atoms near it can rearrange, but the best such structure that was found misses being stable by 0.24 eV where it comes nearest: it has 2 S at 2.04 to 2.14 Å and 1 Se at 2.35 Å, where Ge had 2 S at 2.42 Å and 1 Se at 2.54 Å, and lies 0.5 Å off the site.", "These energies put the crystal 27 meV per atom above its competing phases of other formulas, which is within the functional's error, so it is taken as level with them, which narrows the chemical potentials' range or fixes them.", "At a charge of −1 the defect can capture a hole from the valence-band top, which frees 0.89 eV. The atoms then move, by 5.8 amu^½ Å in mass-weighted distance, and give 0.59 eV to phonons, so the emission peaks at 0.30 eV. Of that relaxation, 0.05 eV is the correction for the cell's size, mostly for the ions' polarisation beyond it. The motion and its forces are only those within the cell. By the forces that set off that motion, the phonons' mean energy is 14 meV, and so the Huang–Rhys factor is 41. That makes the band 0.22 eV wide at half its height in the cold, and 0.42 eV at 300 K. The two states' parabolas cross 0.04 eV up, which is the classical barrier to capture without light. Any error in HSE06's gap passes into these energies. This capture is at the level (0/−1), 0.89 eV above the valence-band top and 0.74 eV below the conduction-band bottom. That isn't among the levels above, since the state at a charge of −1 misses being stable by 0.25 eV where it comes nearest. In that state, with one unpaired electron and 66% of the atoms' spin on one S and one Se, it has 1 S at 2.02 Å and 1 Se at 2.72 Å, where Ge had 2 S at 2.42 Å and 1 Se at 2.54 Å, and lies 0.7 Å off the site. Stiff modes rule the phonons' mean energy, so the Huang–Rhys factor is a lower bound. By these energies so much of what the capture frees goes to phonons that it would hardly give light, so its peak and width are only for information. In our tests in GaN, this method's emission peaks were 0.15 to 0.9 eV too low.", "The levels on the other sites are only for information, and are from r²SCAN+rVV10's energies in the first supercell, counted from HSE06's valence-band top. On Ge1 it costs 0.02 eV less in mid-gap, and has (0/−2) at 0.66 eV. On Ge4 it costs 0.34 eV more in mid-gap, and has no level in the gap.", "At a charge of +1, where it isn't stable, the last carriers may be the band's own, which only so small a cell holds near the defect. Only the nearest neighbours are listed, so longer bonds may be left out. An element's sites are numbered in the order in which the structure lists them."]}, "run_times": {"this_property": ["Our DFT code, r²SCAN single point, 2 runs (16 atoms): 17 s (32 k-points) and 72 s (120 k-points) on 4 vCPUs (Intel Xeon).", "Our DFT code, r²SCAN single point with band energies (16 atoms, 32 k-points, bands at 139 k-points): 3 s on one H100 GPU.", "Our DFT code, r²SCAN single point with band energies, 3 runs (16 atoms): from 23 s (32 k-points, bands at 15 k-points) to 30 s (64 k-points, bands at 4 k-points) on 4 vCPUs (Intel Xeon), summing to 81 s.", "Our DFT code, HSE06 single point with band energies (16 atoms, 60 k-points, bands at 6 k-points): 4.5 min on 32 vCPUs (AMD EPYC).", "Our DFT code, r²SCAN DFPT Γ-point phonons, permittivity and Born charges with their ground state (16 atoms, 84 k-points, further k-points of its own for the field's response): 2.9 min on 16 vCPUs (AMD EPYC).", "pydefect, finite-size charge corrections, 45 runs: 2 to 3 s each on 4 vCPUs, summing to 97 s.", "Its runs, timed or not, include those on the perfect crystal, and any on an element, but not those behind its hull of competing phases."]}}